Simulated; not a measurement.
{"reaction": "WCl5(NH2Me) → WCl5 + MeNH2", "what": "Loss of NH2Me from pentachloro(methylamine)tungsten as a neutral molecule, in the gas", "ligands": {"NH2Me": "methylamine"}, "about": "Each species is calculated as one uncharged molecule in vacuum, in its lowest form found, whatever its form in a real solid, liquid or vapour. Molecules are chosen to fill series, and some have never been made.", "series": ["Loss of NH2Me from MCl5(NH2Me) as a neutral molecule, in the gas", "Loss of L from WCl5L as a neutral molecule, in the gas"], "method": {"program": "The DFT code, in Gaussian basis sets, with all electrons and scalar relativity (X2C).", "structures": "Shapes, conformers and spins were searched with the learned potential OrbMol-v2. The lowest few of each spin were then relaxed in PBE0-D3(BJ), which also gave the harmonic vibrations. That used x2c-TZVPPall on C and H, and the energies' basis on other atoms.", "energies": "Single points on those structures, each with a search for lower electronic states, in x2c-TZVPPall (quadruple zeta from K on) with added diffuse functions, and with no counterpoise correction. Open shells are unrestricted, and so is a singlet where that lowers it. Each species has the spin that is lowest in ωB97M-V, which is the main method. ωB97M(2) is a double hybrid. Its second-order term can fail badly for a partly filled d shell, above all in the first row.", "CCSD(T)": "On restricted Hartree–Fock orbitals, in x2c-TZVPPall, plus MP2's change on going to x2c-QZVPPall with added diffuse functions. Hf to Hg instead have cc-pwCVTZ-PP and cc-pwCVQZ-PP, with core potentials. The valence is correlated, with any shells just under it, and the rest is frozen. It isn't extrapolated to a complete basis.", "thermal_terms": "An ideal gas at 1 bar, of rigid rotors with PBE0-D3(BJ)'s unscaled harmonic vibrations. The entropy of modes under about 100 cm⁻¹ is damped by Grimme's formula. Only one conformer counts, so entropies and free energies of floppy molecules are rough. All the methods share these terms, and the spin–orbit shift.", "charges_and_bond_orders": "Intrinsic charges and spin populations come from the DFT code's own form of intrinsic atomic orbitals, and bond orders are Wiberg–Mayer indices in similar orbitals.", "spin_orbit_coupling": "Its shift is that of self-consistent two-component PBE0, in a triple-zeta basis with spin–orbit core potentials on heavy atoms. A light degenerate radical has its first-order lowering instead, and a free F, Cl or Br atom has its hydride's shift plus that lowering (an atom's from the DFT code's built-in PBE atom)."}, "check_against_measurements": "On 25 measured binding enthalpies of neutral ligands (mostly CO on transition metals, and amines and ethers on group 13), ωB97M-V is off by a mean of 13 kJ/mol (12%), and misses the marks that were set beforehand. Its changes between like molecules are 52% off, and 23 of the 27 clear ones have the right sign. The other methods' mean errors are PBE0-D3(BJ) 14% (a miss), r²SCAN-D4 17% (a miss), ωB97M(2) 27% (a miss), CCSD(T) 9.9% on 18. CCSD(T)'s leaves out 2 cases with a free Cu atom or opposed spins, withheld by a rule made after this check showed that such values can be far off.", "check_of_the_search": "Of 139 random reactions that were searched again, with 2.5 times the effort and other random starts, 0 of 263 species and 2 of 32 saddles came out over 4 kJ/mol lower. The largest fall in a barrier was 41 kJ/mol (13%). The reaction enthalpies moved by a mean of 0.1 kJ/mol (0.04%). That leaves out 1 whose repeat hadn't ended.", "doubts": ["WCl5 has a degenerate ground state, whose spin–orbit lowering (about 13 kJ/mol to first order) is treated only roughly, and may be missed in part or wholly. Every method shares that error."], "products_less_reactants": {"enthalpy_at_298_K_kJ_per_mol": {"ωB97M-V": 131.5, "PBE0-D3(BJ)": 128.7, "r²SCAN-D4": 126.1, "ωB97M(2)": 136.2, "CCSD(T)": 133.1}, "agreement": "The 5 values agree on its sign. They span 10 kJ/mol, or 8% of ωB97M-V's.", "its_parts_kJ_per_mol": {"ωB97M-V electronic energy": 143.2, "spin–orbit shift": -1.5, "PBE0-D3(BJ) zero-point energy": -11.9, "heating to 298 K": 1.8}, "PBE0-D3(BJ)_entropy_at_298_K_J_per_mol_K": 161, "ωB97M-V_Gibbs_energy_at_1_bar_kJ_per_mol": {"298 K": 83, "500 K": 50, "700 K": 18}, "D3(BJ)_dispersion's_part_of_PBE0's_value_kJ_per_mol": 20.8}, "the_broken_bond_in_PBE0-D3(BJ)": {"ligand": "NH2Me", "distances_Å": {"W–N": 2.267}, "bond_order": 0.39, "relaxed_force_constant_N_per_m": 133, "ligand's_intrinsic_charge_e": 0.25, "ligand's_Bader_charge_e": 0.16, "electronic_energy_to_part_the_unrelaxed_fragments_kJ_per_mol": 186, "their_relaxation_afterwards_kJ_per_mol": {"the rest": -44, "the ligand": -2}}, "ceilings_on_the_rate": {"method": "A rough ceiling, as no path was searched: the equilibrium constant, times the rate at which the two products would rejoin if every collision of hard spheres 5 Å across did so, and at most kT/h. A barrier to rejoining, a change of spin or the need to line up makes the real rate lower, perhaps by powers of ten. It's the forward rate alone, in the high-pressure limit, so a small molecule at a reactor's pressure can be far slower, and a surface far faster. The rates aren't checked against measurements, and an error of 10 kJ/mol changes one 8-fold at 300 °C. The methods share their entropies, whose error can be tenfold too, and isn't in the spread.", "200 °C": {"log10_of_the_rate_per_s": {"ωB97M-V": 3.8, "PBE0-D3(BJ)": 4.1, "r²SCAN-D4": 4.4, "ωB97M(2)": 3.3, "CCSD(T)": 3.6}, "spread_across_methods_in_powers_of_ten": 1.1, "in_ωB97M-V": {"set_by": "the products' parting", "ΔH_kJ_per_mol": 130, "log10_of_the_prefactor_of_exp(−ΔH/RT)_per_s": 18.1}}, "300 °C": {"log10_of_the_rate_per_s": {"ωB97M-V": 6.3, "PBE0-D3(BJ)": 6.6, "r²SCAN-D4": 6.8, "ωB97M(2)": 5.9, "CCSD(T)": 6.1}, "spread_across_methods_in_powers_of_ten": 0.9, "in_ωB97M-V": {"set_by": "the products' parting", "ΔH_kJ_per_mol": 129, "log10_of_the_prefactor_of_exp(−ΔH/RT)_per_s": 18.0}}, "400 °C": {"log10_of_the_rate_per_s": {"ωB97M-V": 8.0, "PBE0-D3(BJ)": 8.2, "r²SCAN-D4": 8.5, "ωB97M(2)": 7.7, "CCSD(T)": 7.9}, "spread_across_methods_in_powers_of_ten": 0.8, "in_ωB97M-V": {"set_by": "the products' parting", "ΔH_kJ_per_mol": 128, "log10_of_the_prefactor_of_exp(−ΔH/RT)_per_s": 17.9}}}, "species": [{"species": "WCl5(NH2Me)", "name": "pentachloro(methylamine)tungsten", "formula": "CH5Cl5NW", "spin": "doublet", "⟨S²⟩_in_ωB97M-V": 0.755, "starts_relaxed": {"by the learned potential": 40, "by DFT, until clearly higher": 2}, "in_PBE0-D3(BJ)": {"bonds_to_the_centre": [{"ligand": "Cl", "count": 1, "distances_Å": {"W–Cl": 2.26}, "bond_order": 1.0, "relaxed_force_constant_N_per_m": 267, "ligand's_intrinsic_charge_e": -0.25}, {"ligand": "Cl", "count": 2, "distances_Å": {"W–Cl": 2.319}, "bond_order": 0.84, "relaxed_force_constant_N_per_m": 204, "ligand's_intrinsic_charge_e": -0.35}, {"ligand": "Cl", "count": 2, "distances_Å": {"W–Cl": 2.286}, "bond_order": 0.93, "relaxed_force_constant_N_per_m": 210, "ligand's_intrinsic_charge_e": -0.28}, {"ligand": "NH2Me", "count": 1, "distances_Å": {"W–N": 2.267}, "bond_order": 0.39, "relaxed_force_constant_N_per_m": 133, "ligand's_intrinsic_charge_e": 0.25}], "angles_degrees": {"Cl–W–Cl": [89, 90, 91, 92, 100, 161, 177], "Cl–W–N": [80, 83, 93, 176]}, "centre's_charge_e": {"intrinsic": 1.28, "Bader": 2.38}, "centre's_intrinsic_spin_population": 0.87, "dipole_moment_D": 5.36, "highest_filled_level_eV": -6.56, "orbital_gap_eV": 2.35, "zero_point_energy_kJ_per_mol": 197.5, "entropy_at_298_K_J_per_mol_K": 486, "strongest_harmonic_infrared_bands_[cm⁻¹,km/mol]": [[349, 133], [368, 176], [393, 74], [1072, 92], [1265, 46]], "atoms_Å": "W 0.000 0.000 0.000; Cl 2.104 0.815 0.123; Cl -0.057 0.348 -2.292; Cl -0.076 -0.396 2.290; Cl -1.185 1.933 0.292; Cl 0.470 -2.206 -0.373; C -2.865 -0.971 -1.206; N -2.101 -0.850 0.044; H -3.852 -1.398 -1.021; H -2.969 0.014 -1.655; H -2.315 -1.605 -1.897; H -2.006 -1.760 0.483; H -2.607 -0.269 0.706"}}, {"species": "WCl5", "name": "tungsten pentachloride", "formula": "Cl5W", "spin": "doublet", "⟨S²⟩_in_ωB97M-V": 0.755, "starts_relaxed": {"by the learned potential": 16, "by DFT, until clearly higher": 6}, "in_PBE0-D3(BJ)": {"bonds_to_the_centre": [{"ligand": "Cl", "count": 2, "distances_Å": {"W–Cl": 2.3}, "bond_order": 0.88, "relaxed_force_constant_N_per_m": 226, "ligand's_intrinsic_charge_e": -0.32}, {"ligand": "Cl", "count": 2, "distances_Å": {"W–Cl": 2.233}, "bond_order": 1.04, "relaxed_force_constant_N_per_m": 250, "ligand's_intrinsic_charge_e": -0.21}, {"ligand": "Cl", "count": 1, "distances_Å": {"W–Cl": 2.219}, "bond_order": 1.07, "relaxed_force_constant_N_per_m": 264, "ligand's_intrinsic_charge_e": -0.18}], "angles_degrees": {"Cl–W–Cl": [89, 91, 116, 122, 177]}, "centre's_charge_e": {"intrinsic": 1.24, "Bader": 2.3}, "centre's_intrinsic_spin_population": 0.86, "dipole_moment_D": 0.67, "highest_filled_level_eV": -6.97, "orbital_gap_eV": 2.32, "zero_point_energy_kJ_per_mol": 17.0, "entropy_at_298_K_J_per_mol_K": 407, "strongest_harmonic_infrared_bands_[cm⁻¹,km/mol]": [[120, 22], [369, 156], [397, 149], [417, 9], [426, 81]], "atoms_Å": "W 0.000 0.000 0.000; Cl 0.737 0.326 -2.154; Cl -2.106 0.159 -0.725; Cl -0.787 -0.233 2.148; Cl 1.057 -1.947 0.122; Cl 0.979 1.917 0.596"}}, {"species": "MeNH2", "name": "methylamine", "formula": "CH5N", "smiles": "CN", "spin": "singlet"}], "run_times": ["search over shapes, conformers and spins, with the learned potential OrbMol-v2, 3 runs (6 to 13 atoms): 12 to 94 s each on 4 vCPUs (AMD EPYC, Intel Xeon).", "PBE0-D3(BJ) relaxations and vibrations, in the DFT code (13 atoms): 2,250 s on 8 vCPUs (AMD EPYC).", "single points in four functionals, with PBE0's charges and bond orders, in the DFT code (13 atoms): 496 s on 8 vCPUs (AMD EPYC).", "PBE0-D3(BJ) relaxations and vibrations, in the DFT code, 2 runs (6 to 7 atoms): 18 to 1,772 s each on 4 vCPUs (AMD EPYC).", "single points in four functionals, with PBE0's charges and bond orders, in the DFT code, 2 runs (6 to 7 atoms): 11 to 186 s each on 4 vCPUs (AMD EPYC).", "PBE0 single points without and with spin–orbit coupling, in the DFT code (13 atoms): 179 s on 8 vCPUs (AMD EPYC).", "CCSD(T) in a triple-zeta basis, and MP2 in a quadruple-zeta one, in the DFT code (13 atoms): 102 s on one H200.", "PBE0 single points without and with spin–orbit coupling, in the DFT code, 2 runs (6 to 7 atoms): 3 to 89 s each on 4 vCPUs (AMD EPYC).", "CCSD(T) in a triple-zeta basis, and MP2 in a quadruple-zeta one, in the DFT code (6 atoms): 639 s on 16 vCPUs (AMD EPYC).", "CCSD(T) in a triple-zeta basis, and MP2 in a quadruple-zeta one, in the DFT code (7 atoms): 5 s on 4 vCPUs (AMD EPYC).", "PBE0-D3(BJ) single points of the two unrelaxed fragments, in the DFT code (6 atoms): 39 s on 4 vCPUs (AMD EPYC)."]}